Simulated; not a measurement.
{"formula": "Cs2Ag2MgBr6", "space_group": "R-3m", "property": "Bader charges", "method": {"name": "r²SCAN+rVV10, with Bader's analysis of the density", "program": "our DFT code", "known_error": "In our tests on over 100 crystals, our DFT code's and VASP's mean charges of an element differed by 0.01 e in the median, and by about 0.3 e at most, in perchlorates, where our DFT code's match a calculation with all the electrons."}, "notes": ["A Bader charge is not an oxidation state: in a salt it's usually smaller, and in an alloy it also counts how the atoms share the space.", "Our own script averages the atoms' charges, and gives any maximum of the density on a bond between two like atoms of a non-metal or metalloid to those atoms.", "The remaining notes are on the crystal's structure and ground state.", "r²SCAN+rVV10 puts Cu's and Ag's filled d levels too high, so such a compound's gap is typically 1 to 2 eV too narrow, and can close."], "structure": {"cell": {"a": 8.053, "c": 19.495}, "sites": [["Cs", "6c", 0, 0, 0.241], ["Ag", "6c", 0, 0, 0.4263], ["Mg", "3a", 0, 0, 0], ["Br", "18h", 0.1494, 0.8506, 0.0849]], "relaxed_in": "r²SCAN+rVV10", "starting_structure": "a calculated one from the Alexandria database"}, "values": {"mean_charges_e": {"Cs": 0.87, "Ag": 0.43, "Mg": 1.71, "Br": -0.72}, "mean_basin_volumes_Å3": {"Cs": 40.5, "Ag": 22.8, "Mg": 5.9, "Br": 38.5}}, "ground_state": {"method": "r²SCAN+rVV10", "program": "our DFT code", "energy_above_hull_meV_per_atom": 74, "magnetic_order": "none"}, "run_times": {"this_property": ["Our DFT code, r²SCAN+rVV10 single point with Bader charges (11 atoms, 5×5×5 k-mesh): 35 s on 4 vCPUs (Intel Xeon)."]}}